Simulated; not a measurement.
{"formula": "Mg2HgTe3", "space_group": "Cc", "property": "point defect", "of": {"defect": "Te on Hg's site"}, "method": {"name": "HSE06 supercell at one k-point, with the atoms held where r²SCAN+rVV10 left them after a search in PBEsol, and corrected for its size", "program": "VASP 6.6.1, with our DFT code for the band gap and the permittivities, and pydefect 0.10.1 for the correction", "known_error": "This sort of defect wasn't checked systematically, but donors' levels deeper than 0.1 eV were 0.3 eV from measured ones on average, and anion vacancies' 0.5 eV."}, "notes": ["Charges from +4 to −2 were calculated, in a supercell of 48 atoms whose images lie 12.1 Å apart. There, at one mean-value k-point, away from Γ, VASP relaxed 25 defect structures with PBEsol, and then, with r²SCAN+rVV10, the best at each charge that the defect held. A relaxation stops, often at its first step in the second functional, once it is predicted to gain under 4 meV more in the first or 8 meV in the second, and that gain is counted. One that runs out of steps may have up to 50 meV left. The size correction (after Kumagai and Oba) uses a static permittivity of 10.3 to 11.1 by axis.", "Only the nearest neighbours are listed, so longer bonds may be left out.", "The remaining notes are on the crystal's structure and ground state.", "The gap in r²SCAN+rVV10 is typically 20 to 30% too narrow, by our tests.", "With spin–orbit coupling a gap in r²SCAN+rVV10 is usually too narrow, so it needn't be nearer the real one than the gap without."], "values": {"host_band_gap_eV": 2.08, "stable_charges": [2, 1, 0, -2], "further_charges_may_be_stable": true, "transition_levels": [{"charges": "+2/+1", "above_valence_band_eV": 0.34, "below_conduction_band_eV": 1.73}, {"charges": "+1/0", "above_valence_band_eV": 0.59, "below_conduction_band_eV": 1.49}, {"charges": "0/-2", "above_valence_band_eV": 1.58, "below_conduction_band_eV": 0.49}]}, "structure": {"cell": {"a": 7.917, "b": 13.709, "c": 7.936, "beta": 109.59}, "sites": [["Mg", "4a", 0, 0.0827, 0], ["Mg", "4a", 0.0044, 0.2496, 0.5006], ["Hg", "4a", 0.0025, 0.4159, 0.9991], ["Te", "4a", 0.3739, 0.0854, 0.1207], ["Te", "4a", 0.3771, 0.253, 0.6286], ["Te", "4a", 0.3832, 0.4161, 0.128]], "relaxed_in": "r²SCAN+rVV10", "starting_structure": "a calculated one from the Alexandria database"}, "ground_state": {"method": "r²SCAN+rVV10", "program": "our DFT code", "energy_above_hull_meV_per_atom": 12, "magnetic_order": "none"}, "notes_on_the_results": {"notes": ["VASP then ran HSE06 on five of the defect's structures and on the perfect cell, with the atoms held. Those are the states that were stable in r²SCAN or might become so, and the hybrid hasn't tested any other charge. The valence-band top is the perfect cell's highest level, moved by r²SCAN's step from its k-point to the true top, and the gap of 2.1 eV is HSE06's by our DFT code. These values leave out spin–orbit coupling, which narrows the ground state's gap by 0.24 eV.", "As the Fermi level rises through the gap, the defect's charge goes from +2 to +1, then 0, then −2. (+2/+1) lies 0.34 eV above the valence-band top and 1.73 eV below the conduction-band bottom. (+1/0) lies 0.59 eV above the valence-band top and 1.49 eV below the conduction-band bottom. (0/−2) lies 1.58 eV above the valence-band top and 0.49 eV below the conduction-band bottom. It takes more than one electron at once, but there the charge −1 lies 0.05 eV higher, so near that a negative U isn't shown.", "Counting from the valence-band top, the study from r²SCAN+rVV10's energies, in the same gap, has (+2/+1) at 0.31 eV; (+1/0) at 0.63 eV; (0/−1) at 1.51 eV; (−1/−2) at 1.53 eV.", "At a charge of +2, it has 4 Te at 2.90 to 3.03 Å, where Hg had 4 Te at 2.84 Å. At a charge of +1, with one unpaired electron and 89% of the atoms' spin on two Te, it has 4 Te at 2.92 to 3.36 Å, where Hg had 4 Te at 2.84 Å, and lies 0.7 Å off the site. At a charge of 0, it has 3 Te at 2.90 to 2.99 Å, where Hg had 4 Te at 2.84 Å (of which 1 Te is now 3.75 Å away), and lies 1.0 Å off the site. At a charge of −2, it has 2 Te at 2.83 to 3.17 Å and 2 Mg at 2.88 to 2.95 Å, where Hg had 4 Te at 2.84 Å (of which 2 Te are now 3.89 Å away), and lies 1.8 Å off the site, and one Te atom has moved 1.4 Å away from the defect's site."]}, "run_times": {"this_property": ["Our DFT code, r²SCAN single point, 2 runs (12 atoms): 13 s (3×3×3 k-mesh) and 30 s (96 k-points) on 4 vCPUs (AMD EPYC).", "Our DFT code, r²SCAN single point with band energies (12 atoms, 3×3×3 k-mesh, bands at 80 k-points): 18 s on 16 vCPUs (AMD EPYC).", "Our DFT code, r²SCAN single point with band energies, 4 runs (12 atoms): from 15 s (3×3×3 k-mesh, bands at 8 k-points) to 34 s (60 k-points, bands at 4 k-points) on 4 vCPUs (AMD EPYC), summing to 85 s.", "Our DFT code, HSE06 single point with band energies (12 atoms, 3×3×3 k-mesh, bands at 3 k-points): 2.5 min on 16 vCPUs (AMD EPYC).", "Our DFT code, r²SCAN DFPT Γ-point phonons, permittivity and Born charges with their ground state (12 atoms, 36 k-points, 6×6×6 k-mesh for the density and further k-points of its own for the field's response): 3.6 min on 16 vCPUs (AMD EPYC).", "pydefect, finite-size charge corrections, 28 runs: 2 to 3 s each on 4 vCPUs, summing to 76 s.", "Its runs, timed or not, include those on the perfect crystal, and the semilocal search for the defect's structures."]}}